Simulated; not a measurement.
{"formula": "Rb2PaF7", "space_group": "C2/c", "property": "phonon spectrum", "method": {"name": "harmonic phonons by finite displacements in r²SCAN", "program": "The DFT code for the forces and phonopy 4.13 for the dynamical matrices, with our own scripts for the force constants, their interpolation and the sums", "known_error": "In our tests of r²SCAN on insulators without moments, the highest optical frequency at Γ, without any longitudinal shift, was typically 1.3% from the measured one (91 crystals) and the entropy at 298 K 1.2% (62), with nine in ten within about 6 and 4%, but one soft polar mode was 30% too low. Those tests had phonopy's usual interpolation, and not this one, which hasn't been tested against measurement. It's least sure for the softest sound waves, which it can make too stiff or too soft, and so for the displacements, above all in layers, chains or molecules."}, "notes": ["The force constants are from frozen waves at 6 distinct wavevectors, on a superlattice that is at least 13 Å across.", "The LO–TO splitting is from Born charges and ε∞ found by perturbation theory with r²SCAN.", "The sums over the modes are given whether or not the crystal survives to each temperature, and leave out anharmonicity and thermal expansion.", "An instability between the calculated wavevectors could be missed, as could a weak one to a uniform strain.", "The Debye temperature is that of a Debye spectrum with the same mean frequency, and can lie far from the usual one, which rests on the sound waves.", "Wavevectors q are in the reciprocal axes of the conventional cell.", "The vibrations are calculated without spin–orbit coupling, which can shift them with such heavy atoms.", "The remaining notes are on the crystal's structure and ground state.", "Few compounds of Pa have been made, so a missing competing phase is likelier than usual.", "Where empty 5f levels set the gap, that in r²SCAN can be far narrower than a hybrid functional's, and we haven't tested it against measurement.", "With spin–orbit coupling a gap in r²SCAN is usually too narrow, so it needn't be nearer the real one than the gap without."], "caution": "Some of these results are doubtful; see the notes after them.", "values": {"has_imaginary_modes": null, "highest_frequency_cm-1": 543, "optical_frequencies_at_gamma_cm-1": [51, 54, 55, 58, 64, 68, 69, 76, 78, 86, 91, 93, 93, 102, 103, 104, 114, 120, 124, 134, 134, 151, 165, 172, 175, 180, 185, 190, 195, 201, 207, 233, 239, 240, 251, 255, 266, 284, 288, 295, 300, 321, 339, 346, 349, 363, 368, 377, 379, 381, 391, 396, 399, 412, 439, 528, 541], "frequencies_at_zone_boundary_cm-1": {"q = (1, 0, 0)": [20, 38, 41, 48, 49, 61, 63, 67, 70, 74, 74, 82, 87, 94, 94, 99, 106, 107, 108, 110, 116, 121, 126, 131, 146, 165, 169, 178, 181, 181, 189, 201, 203, 213, 233, 240, 243, 251, 254, 276, 289, 290, 296, 298, 325, 337, 351, 353, 367, 370, 377, 379, 385, 391, 396, 410, 411, 505, 528, 543], "q = (1/2, 1/2, 0)": [29, 35, 36, 54, 58, 60, 65, 66, 71, 72, 77, 77, 78, 88, 88, 94, 96, 104, 111, 115, 116, 125, 133, 134, 150, 165, 173, 176, 178, 182, 194, 197, 203, 210, 232, 238, 242, 252, 253, 265, 286, 292, 298, 300, 326, 335, 338, 352, 361, 370, 380, 384, 388, 396, 403, 416, 430, 490, 529, 542], "q = (0, 0, 1/2)": [37, 37, 45, 45, 61, 61, 69, 69, 71, 71, 79, 79, 87, 87, 90, 90, 104, 104, 106, 106, 120, 120, 138, 138, 160, 160, 179, 179, 189, 189, 199, 199, 221, 221, 234, 234, 242, 242, 269, 269, 283, 283, 296, 296, 332, 332, 358, 358, 366, 366, 375, 375, 387, 387, 401, 401, 457, 457, 538, 538], "q = (1, 0, 1/2)": [38, 38, 41, 41, 53, 53, 64, 64, 67, 67, 79, 79, 83, 83, 98, 98, 103, 103, 114, 114, 122, 122, 136, 136, 162, 162, 179, 179, 189, 189, 193, 193, 214, 214, 232, 232, 247, 247, 266, 266, 281, 281, 299, 299, 331, 331, 360, 360, 363, 363, 378, 378, 390, 390, 400, 400, 458, 458, 538, 538], "q = (1/2, 1/2, 1/2)": [40, 45, 45, 58, 59, 60, 66, 67, 72, 73, 77, 78, 82, 83, 87, 91, 94, 95, 112, 114, 119, 124, 134, 141, 161, 162, 175, 178, 186, 189, 190, 199, 212, 221, 229, 231, 239, 249, 258, 263, 285, 287, 296, 298, 330, 330, 346, 348, 362, 373, 382, 382, 383, 385, 421, 436, 440, 450, 537, 538]}, "dispersion_cm-1": {"(ζ, 0, 0)": {"ζ = 0": [0, 0, 0, 51, 54, 58, 64, 68, 69, 76, 78, 78, 86, 91, 93, 93, 102, 103, 104, 114, 119, 124, 134, 141, 151, 165, 172, 175, 180, 185, 190, 195, 201, 214, 233, 240, 246, 251, 255, 266, 284, 288, 298, 300, 321, 339, 346, 349, 363, 368, 377, 379, 381, 391, 396, 399, 439, 512, 528, 541], "ζ = 1/2*": [15, 25, 40, 46, 56, 59, 61, 68, 70, 72, 76, 81, 82, 92, 94, 97, 99, 106, 109, 114, 118, 123, 132, 134, 149, 165, 170, 176, 181, 184, 193, 197, 201, 214, 231, 240, 244, 252, 254, 272, 285, 289, 298, 299, 323, 338, 349, 350, 366, 369, 371, 379, 383, 396, 397, 403, 427, 508, 529, 542], "ζ = 1": [20, 38, 41, 48, 49, 61, 63, 67, 70, 74, 74, 82, 87, 94, 94, 99, 106, 107, 108, 110, 116, 121, 126, 131, 146, 165, 169, 178, 181, 181, 189, 201, 203, 213, 233, 240, 243, 251, 254, 276, 289, 290, 296, 298, 325, 337, 351, 353, 367, 370, 377, 379, 385, 391, 396, 410, 411, 505, 528, 543]}, "(0, ζ, 0)": {"ζ = 0": [0, 0, 0, 51, 54, 55, 58, 64, 68, 69, 76, 78, 91, 92, 93, 93, 102, 104, 106, 119, 124, 126, 134, 134, 151, 165, 172, 175, 181, 185, 194, 195, 201, 207, 238, 239, 240, 255, 259, 266, 285, 288, 295, 300, 321, 339, 346, 349, 368, 370, 377, 379, 381, 391, 399, 412, 439, 491, 528, 541], "ζ = 1/2*": [7, 35, 52, 54, 57, 59, 65, 65, 66, 71, 75, 79, 83, 84, 85, 98, 99, 104, 112, 112, 116, 125, 131, 136, 150, 164, 172, 177, 178, 183, 195, 197, 203, 210, 233, 237, 241, 251, 253, 267, 287, 290, 297, 300, 326, 336, 338, 352, 360, 374, 377, 380, 384, 392, 405, 417, 458, 470, 528, 542], "ζ = 1": [20, 38, 41, 48, 49, 61, 63, 67, 70, 74, 74, 82, 87, 94, 94, 99, 106, 107, 108, 110, 116, 121, 126, 131, 146, 165, 169, 178, 181, 181, 189, 201, 203, 213, 233, 240, 243, 251, 254, 276, 289, 290, 296, 298, 325, 337, 351, 353, 367, 370, 377, 379, 385, 391, 396, 410, 411, 505, 528, 543]}, "(0, 0, ζ)": {"ζ = 0": [0, 0, 0, 51, 54, 57, 58, 64, 68, 69, 76, 78, 86, 91, 93, 97, 102, 103, 114, 114, 119, 129, 134, 151, 159, 165, 175, 180, 185, 190, 191, 195, 201, 233, 237, 240, 242, 251, 255, 266, 284, 290, 295, 300, 321, 339, 349, 363, 368, 372, 377, 379, 381, 391, 396, 399, 439, 479, 528, 541], "ζ = 1/4*": [20, 23, 43, 53, 54, 59, 61, 64, 69, 76, 78, 79, 79, 83, 90, 98, 101, 106, 111, 114, 121, 123, 132, 147, 159, 163, 179, 179, 185, 191, 192, 197, 211, 228, 235, 238, 241, 245, 262, 268, 283, 287, 295, 299, 326, 336, 352, 362, 366, 369, 376, 376, 385, 389, 399, 401, 444, 471, 532, 541], "ζ = 1/2": [37, 37, 45, 45, 61, 61, 69, 69, 71, 71, 79, 79, 87, 87, 90, 90, 104, 104, 106, 106, 120, 120, 138, 138, 160, 160, 179, 179, 189, 189, 199, 199, 221, 221, 234, 234, 242, 242, 269, 269, 283, 283, 296, 296, 332, 332, 358, 358, 366, 366, 375, 375, 387, 387, 401, 401, 457, 457, 538, 538]}}, "density_of_states": {"bin_width_cm-1": 40, "percent_of_modes": [3, 17, 15, 7, 12, 7, 7, 7, 7, 11, 4, 2, 1, 3]}, "mean_frequency_cm-1": 216, "mean_frequency_by_element_cm-1": {"Rb": 82, "Pa": 145, "F": 264}, "debye_temperature_of_the_mean_frequency_K": 414, "widest_gap_cm-1": 19, "branch_groups": [{"branches": 44, "range_cm-1": [0, 302], "kinetic_energy_percent": {"F": 61, "Rb": 27, "Pa": 12}}, {"branches": 14, "range_cm-1": [321, 511], "kinetic_energy_percent": {"F": 94}}, {"branches": 2, "range_cm-1": [527, 543], "kinetic_energy_percent": {"F": 100}}], "zero_point_energy_meV_per_atom": 40.1, "vibrational_free_energy_meV_per_atom": {"50 K": 39, "100 K": 35, "200 K": 17, "298 K": -11, "600 K": -137, "1000 K": -364}, "vibrational_entropy_J_per_K_mol_atoms": {"50 K": 4.4, "100 K": 11.4, "200 K": 23.0, "298 K": 31.4, "600 K": 47.8, "1000 K": 60.3}, "isochoric_heat_capacity_J_per_K_mol_atoms": {"50 K": 7.1, "100 K": 13.3, "200 K": 19.8, "298 K": 22.2, "600 K": 24.2, "1000 K": 24.7}, "isochoric_specific_heat_at_298_K_J_per_g_K": 0.416, "mean_on_site_force_constant_N_per_m": {"Rb": 39, "Pa": 501, "F": 95}, "rms_displacement_along_one_axis_at_298_K_Å": null, "rms_displacement_along_one_axis_at_0_K_Å": null, "rms_displacement_by_axis_at_298_K_Å": null}, "structure": {"cell": {"a": 14.114, "b": 6.972, "c": 8.208, "beta": 124.75}, "sites": [["Rb", "8f", 0.1723, 0.0093, 0.112], ["Pa", "4e", 0, 0.4733, 0.25], ["F", "4e", 0, 0.1563, 0.25], ["F", "8f", 0.073, 0.3712, 0.0798], ["F", "8f", 0.1102, 0.2864, 0.7911], ["F", "8f", 0.1713, 0.3821, 0.4872]], "relaxed_in": "r²SCAN", "starting_structure": "a measured one from the Crystallography Open Database"}, "ground_state": {"method": "r²SCAN", "program": "dft", "energy_above_hull_meV_per_atom": 0, "magnetic_order": "none"}, "notes_on_the_results": {"notes": ["For the interpolation, each force constant, apart from the dipoles' part, which is summed by Ewald's method, is shared among its pair's periodic images, with weights that fall as the seventh power of their distance, and the shares are then adjusted to meet Born and Huang's conditions of rotational invariance and zero stress. That leaves the modes at the superlattice's own wavevectors as they were calculated.", "The optical frequencies at Γ are without the shift of the longitudinal modes, which takes none above the highest.", "The zone's boundary is listed only where a wave doubles the cell. The softest mode there has 72% of its kinetic energy on F, 18% on Rb and 10% on Pa. F moves furthest.", "A mode at Γ or on the zone's boundary is too soft, beside the calculation's noise, to be sure of its frequency or that it's real, so the displacements are unsettled and may be far off, and the sums at 50 to 200 K are less sure than the rest.", "The dispersion's lines are in the reciprocal axes of the conventional cell, and run from Γ up to the wave that doubles the primitive cell. A point with * is interpolated, which is least sure for the lowest branches, and can make a real mode imaginary, or an imaginary one real. At ζ = 0 the longitudinal modes have their shift for that direction."]}, "run_times": {"this_property": ["r²SCAN single point (20 atoms, 48 k-points): 32 s on 4 vCPUs (AMD EPYC).", "r²SCAN single point, 138 runs: from 18 s (20 atoms, 48 k-points) to 68 s (40 atoms, 24 k-points) on 16 vCPUs, summing to 89 min.", "r²SCAN DFPT permittivity and Born charges with their ground state (20 atoms, 30 k-points): 2.2 min on 16 vCPUs (AMD EPYC).", "phonopy, phonon spectrum and thermal properties from given force constants (20 atoms): 12 s on 4 vCPUs (AMD EPYC).", "phonopy, phonon spectrum and thermal properties from given force constants (20 atoms): 63 s on 1 vCPU (Intel Xeon).", "phonopy, phonon density of states from given force constants (20 atoms): 26 s on 1 vCPU (Intel Xeon).", "phonopy, phonon dispersion from given force constants (20 atoms): 1 s on 1 vCPU (Intel Xeon).", "Together these used 24 vCPU-hours."]}}